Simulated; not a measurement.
{"formula": "Cs5AsS4Cl2", "space_group": "Amm2", "property": "relaxed structure and formation energy", "method": {"name": "r²SCAN+rVV10", "program": "dft"}, "notes": ["A learned potential took the relaxation's first steps, and DFT finished it. No distortion of lower symmetry was looked for, except any that an order of spins or orbitals brings, so the crystal may be unstable against one.", "The hull is built from a list of measured and predicted phases of these elements, in the same method. Most of those were relaxed by a learned potential and then loosely by DFT, which in a few left the potential's cell as it was.", "A label such as Cs1 counts that element's sites, in the structure's order.", "Our list of phases has no other structure of this formula, so none was compared.", "The gap in r²SCAN+rVV10 is typically 20 to 30% too narrow, by our tests."], "values": {"formation_energy_eV_per_atom": -1.442, "energy_above_hull_meV_per_atom": 80, "cohesive_energy_eV_per_atom": 3.27, "band_gap_eV": 2.56, "gap_is_direct": true, "least_direct_gap_eV": 2.56, "density_g_per_cm3": 3.37, "volume_Å3_per_atom": 38.59, "magnetic_order": "none", "dimensions_of_bonding": 3, "is_polar": true, "nearest_neighbours_Å": {"As–S": 2.17, "Cs–S": 3.38, "Cs–Cl": 3.42}, "neighbours": {"Cs1": "4 Cl (2 at 3.42 and 2 at 3.48 Å) and 2 S at 3.48 Å", "Cs2": "4 S at 3.38 to 3.73 Å and 2 Cl at 3.43 and 3.46 Å", "As": "4 S (2 at 2.17 and 2 at 2.18 Å) [AsS₄ tetrahedron]", "S1": "1 As at 2.18 Å and 5 Cs (1 at 3.48, 2 at 3.70 and 2 at 3.73 Å)", "S2": "1 As at 2.17 Å and 4 Cs (2 at 3.38 and 2 at 3.51 Å)", "Cl": "6 Cs at 3.42 to 3.48 Å"}, "lowest_mixture_of_other_formulas": [{"formula": "Cs3AsS4", "space_group": "Pnma", "share_of_atoms": 0.667, "formation_energy_eV_per_atom": -1.112, "structure_is_from": "Alexandria"}, {"formula": "CsCl", "space_group": "Pm-3m", "share_of_atoms": 0.333, "formation_energy_eV_per_atom": -2.341, "structure_is_from": "the Materials Project"}], "energy_above_that_mixture_meV_per_atom": 80}, "structure": {"cell": {"a": 10.252, "b": 11.155, "c": 8.099}, "sites": [["Cs", "2a", 0, 0, 0], ["Cs", "8f", 0.2628, 0.186, 0.4926], ["As", "2b", 0.5, 0, 0.9637], ["S", "4c", 0.3258, 0, 0.1183], ["S", "4e", 0.5, 0.1556, 0.803], ["Cl", "4d", 0, 0.2434, 0.7434]], "relaxed_in": "r²SCAN+rVV10", "before_relaxation": {"source": "a calculated one, made by putting other elements into a structure from the Materials Project or the Crystallography Open Database and relaxing it with the learned potential PET-OMat", "space_group": "Amm2", "cell": {"a": 10.306, "b": 11.713, "c": 8.381}, "sites": [["Cs", "2a", 0, 0, 0], ["Cs", "8f", 0.265, 0.1941, 0.4976], ["As", "2b", 0.5, 0, 0.9674], ["S", "4c", 0.3254, 0, 0.1193], ["S", "4e", 0.5, 0.1499, 0.8098], ["Cl", "4d", 0, 0.24, 0.7485]]}}, "notes_on_the_results": {"notes": ["The formation energy is relative to bcc Cs, grey As, orthorhombic S₈ and Cl₂ molecules.", "No moments survive from a start with parallel spins.", "The band gap is direct, at the zone-boundary point k = (0, 1, 0). Here k is in the reciprocal axes of the conventional cell."], "on_the_method": {"known_error": "On compounds with a large volume per atom in our tests, it missed measured formation enthalpies by 0.06 eV per atom and volumes by 1.7% on average. Its competing phases and elements may have used any of our builds. Put on one zero, their energies agreed within 0.13 meV per atom in nine of ten, but about one magnetic run in fifty ended in another state."}}, "run_times": {"relaxation_and_ground_state": ["The learned potential PET-MAD, first guess at the structure, which DFT may not use (12 atoms): 11 s on 4 vCPUs (Intel Xeon).", "r²SCAN+rVV10 single point (12 atoms, 24 k-points, spin-polarised): 26 s on 4 vCPUs (AMD EPYC).", "r²SCAN+rVV10 relaxation, 2 runs (12 atoms): 13 s (96 k-points, 2 steps) and 14 s (24 k-points, 6 steps) on 16 vCPUs (AMD EPYC).", "r²SCAN+rVV10 single point with band energies, 2 runs (12 atoms, 24 k-points): 10 s (bands at 29 k-points) and 11 s (bands at 45 k-points) on 16 vCPUs (AMD EPYC).", "Together these used 15 vCPU-minutes."]}}